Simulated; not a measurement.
{"formula": "SnGeTeSe", "space_group": "R3m", "property": "relaxed structure and formation energy", "method": {"name": "r²SCAN+rVV10", "program": "dft", "known_error": "On layered crystals in our tests, it missed measured formation enthalpies by 0.08 eV per atom and volumes by 1.9% on average. Its competing phases and elements may have used any of our builds. Put on one zero, their energies agreed within 0.13 meV per atom in nine of ten, but about one magnetic run in fifty ended in another state."}, "notes": ["A learned potential took the relaxation's first steps, and DFT finished it. No distortion of lower symmetry was looked for, except any that an order of spins or orbitals brings, so the crystal may be unstable against one.", "The values with spin–orbit coupling rest on a further run, with no atom moved. All the others leave it out.", "The hull is built from a list of measured and predicted phases of these elements, in the same method. Most of those were relaxed by a learned potential and then loosely by DFT, which in a few left the potential's cell as it was.", "Our list of phases has no other structure of this formula, so none was compared."], "caution": "Some of these results are doubtful; see the notes after them.", "structure": {"cell": {"a": 3.987, "c": 26.236}, "sites": [["Sn", "3a", 0, 0, 0], ["Ge", "3a", 0, 0, 0.174], ["Te", "3a", 0, 0, 0.4489], ["Se", "3a", 0, 0, 0.609]], "relaxed_in": "r²SCAN+rVV10", "before_relaxation": {"source": "a calculated one from the Alexandria database", "space_group": "R3m", "cell": {"a": 4.085, "c": 25.51}, "sites": [["Sn", "3a", 0, 0, 0], ["Ge", "3a", 0, 0, 0.1737], ["Te", "3a", 0, 0, 0.4467], ["Se", "3a", 0, 0, 0.6072]]}}, "values": {"formation_energy_eV_per_atom": -0.183, "energy_above_hull_meV_per_atom": 91, "cohesive_energy_eV_per_atom": 3.37, "band_gap_eV": 0.0, "states_at_fermi_level_per_eV_per_atom": 0.06, "unenhanced_sommerfeld_coefficient_mJ_per_K2_per_mol_of_atoms": 0.15, "density_g_per_cm3": 5.49, "volume_Å3_per_atom": 30.09, "magnetic_order": "none", "formation_energy_with_spin_orbit_eV_per_atom": -0.176, "band_gap_with_spin_orbit_eV": 0.0, "states_at_fermi_level_with_spin_orbit_per_eV_per_atom": 0.08, "dimensions_of_bonding": 2, "is_polar": true, "nearest_neighbours_Å": {"Sn–Se": 2.75, "Ge–Te": 2.77}, "neighbours": {"Sn": "3 Se at 2.75 Å [SnSe₃ trigonal pyramid]", "Ge": "3 Te at 2.77 Å [GeTe₃ trigonal pyramid]", "Te": "3 Ge at 2.77 Å", "Se": "3 Sn at 2.75 Å"}, "shortest_distances_of_other_pairs_Å": {"Sn–Sn": 3.99, "Ge–Ge": 3.99}, "lowest_mixture_of_other_formulas": [{"formula": "GeTe", "space_group": "R-3m", "share_of_atoms": 0.5, "formation_energy_eV_per_atom": -0.069, "structure_is_from": "Alexandria"}, {"formula": "SnSe", "space_group": "Pnma", "share_of_atoms": 0.5, "formation_energy_eV_per_atom": -0.478, "structure_is_from": "the Materials Project"}], "energy_above_that_mixture_meV_per_atom": 91}, "notes_on_the_results": {"notes": ["The states at the Fermi level are averaged over about 0.1 eV. Its bands overlap so little that this average may be what gives it most of them, so they and the Sommerfeld coefficient are only rough.", "Through its 3 Se, Sn shares corners with 6 Sn (Sn–Se–Sn 93°). Through its 3 Te, Ge shares corners with 6 Ge (Ge–Te–Ge 92°).", "The strongest bonds, judged by their lengths, form layers, and the shortest contact between those is Ge–Se at 3.52 Å.", "The formation energy is relative to grey Sn, diamond Ge, trigonal Te and trigonal Se.", "No moments survive from a start with parallel spins.", "It has no gap, as the valence and conduction bands overlap, by at least 0.12 eV.", "With spin–orbit coupling it has no gap, as the valence and conduction bands overlap by at least 0.28 eV. Without it there is none, as they overlap by at least 0.12 eV. The two overlaps come from different k-points, so a change in them needn't all be the coupling's.", "Its bands, in r²SCAN+rVV10, touch or overlap only slightly, and that functional can close a real gap."]}, "run_times": {"relaxation_and_ground_state": ["The learned potential PET-MAD, first guess at the structure, which DFT may not use (4 atoms): 14 s on 4 vCPUs (AMD EPYC).", "r²SCAN+rVV10 single point, 3 runs (4 atoms): from 10 s (338 k-points, light settings) to 15 s (338 k-points, spin-polarised, light settings) on 4 vCPUs (Intel Xeon), summing to 37 s.", "r²SCAN+rVV10 relaxation, 2 runs (4 atoms): 23 s (196 k-points, 8 steps) and 35 s (392 k-points, 6 steps) on 4 vCPUs (Intel Xeon).", "r²SCAN+rVV10 relaxation (4 atoms, 2,646 k-points, 5 steps): 52 s on 16 vCPUs (Intel Xeon).", "r²SCAN+rVV10 single point with band energies, 2 runs (4 atoms, 432 k-points): 15 s (bands at 276 k-points) and 20 s (bands at 741 k-points) on 16 vCPUs (Intel Xeon).", "r²SCAN+rVV10 single point with band energies, 2 runs (4 atoms, 432 k-points): 7 s (bands at 31 k-points) and 13 s (bands at 23 k-points) on 4 vCPUs.", "r²SCAN+rVV10 single point with density of states (4 atoms, 1,350 k-points): 7 s on 16 vCPUs (AMD EPYC).", "r²SCAN+rVV10+SOC single point with density of states (4 atoms, 1,350 k-points): 25 s on 16 vCPUs (Intel Xeon).", "r²SCAN+rVV10+SOC single point with band energies (4 atoms, 1,350 k-points, bands at 11 k-points): 33 s on 16 vCPUs (Intel Xeon).", "Together these used 49 vCPU-minutes."]}}